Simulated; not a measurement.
{"formula": "IrAs3", "space_group": "Im-3", "property": "band gap", "method": {"name": "HSE06, without phonons or spin–orbit coupling, but for the values that name the coupling", "program": "dft", "known_error": "In our tests on nine compounds of Pd, Pt or Ir without moments, none an oxide, fluoride or chloride, HSE06 missed the measured gap by 0.3 eV on average, either way."}, "notes": ["In our tests on eight semiconductors of Ru or Ir, HSE06's gaps were 0.3 eV wider than measured on average, and r²SCAN's were the nearer in six.", "The change that spin–orbit coupling makes to the gap is from HSE06 made self-consistent with it."], "values": {"band_gap_eV": 0.76, "gap_type": "indirect", "valence_top_at": "Γ", "conduction_bottom_at": "P", "least_direct_gap_eV": 0.8, "least_direct_gap_at": "Γ", "band_gap_with_spin_orbit_eV": 0.78, "least_direct_gap_with_spin_orbit_eV": 0.83}, "structure": {"cell": {"a": 8.514}, "sites": [["Ir", "8c", 0.25, 0.25, 0.25], ["As", "24g", 0, 0.1451, 0.3479]], "relaxed_in": "r²SCAN", "starting_structure": "a measured one from the Crystallography Open Database"}, "ground_state": {"method": "r²SCAN", "program": "dft", "energy_above_hull_meV_per_atom": 0, "band_gap_eV": 0.39, "band_gap_with_spin_orbit_eV": 0.42, "magnetic_order": "none"}, "notes_on_the_results": {"notes": ["The coupling changes the ground state's gap, and its direct gaps on average, by so little that the bands are taken not to be inverted by it."]}, "run_times": {"this_property": ["HSE06 single point, 2 runs (16 atoms): 20 s (32 k-points) and 33 s (4×4×4 k-mesh) on 16 vCPUs (AMD EPYC).", "HSE06+SOC single point (16 atoms, 32 k-points): 2.3 min on 32 vCPUs (AMD EPYC).", "Together these used 88 vCPU-minutes."]}}